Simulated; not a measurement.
{"formula": "AgCuS", "space_group": "Pnma", "property": "lattice thermal conductivity", "of": {"temperature_K": 600}, "method": {"name": "the phonons' Boltzmann equation with three-phonon, four-phonon and isotope scattering, and wave-like tunnelling between branches, on forces from r²SCAN", "program": "The DFT code, phono3py 4.13 and FourPhonon 1.3, with our own scripts for the force constants", "known_error": "In our tests near 300 K, some in PBEsol, crystals that were too anharmonic for this method or had imaginary modes came out at 0.3 to 4 times the measured value."}, "notes": ["Wavevectors q are in the reciprocal axes of the conventional cell.", "The remaining notes are on the crystal's structure and ground state.", "A measured crystal that otherwise matches it is reported with a distortion to a lower symmetry, which the calculated one lacks.", "r²SCAN puts Cu's and Ag's filled d levels too high, so such a compound's gap is typically 0.6 to 1.1 eV too narrow, and can close."], "caution": "Some of these results are doubtful; see the notes after them.", "structure": {"cell": {"a": 8.156, "b": 3.98, "c": 6.577}, "sites": [["Ag", "4c", 0.0127, 0.25, 0.1787], ["Cu", "4c", 0.24, 0.25, 0.8015], ["S", "4c", 0.2268, 0.25, 0.4519]], "relaxed_in": "r²SCAN", "starting_structure": "a measured one from the Crystallography Open Database"}, "values": {"conductivity_W_per_m_K": null}, "ground_state": {"method": "r²SCAN", "program": "dft", "energy_above_hull_meV_per_atom": 17, "magnetic_order": "none"}, "notes_on_the_results": {"notes": ["The conductivity isn't settled, since in displacements as large as thermal motion's at 600 K the cubic forces are 42.1% of the harmonic ones, and we trust force constants of the lattice at rest only up to 30%. The fitted force constants give no imaginary phonon.", "Its phonons' widths are on average 55.1% of their frequencies, counting none as over 100%, where we trust this perturbation theory only up to 8%. Without four-phonon scattering, whose calculated rates are unsure once they are so high, the mean width would be 20.7%. The solution itself came to 0.33 W/(m K), as a mean over directions. That and the figures below may be far off, and count as no values. In our tests, crystals that were too anharmonic mostly came out at 0.4 to 0.9 times their measured conductivities, but CuI at 4 times. The force constants were fitted to the forces in 118 randomly displaced supercells, with Born charges found by perturbation theory with r²SCAN.", "By direction, the solution came to 0.27 W/(m K) along a, 0.40 along b and 0.34 along c.", "The heat capacity is 2.29 MJ/(m³ K). In displacements as large as classical thermal motion's, the cubic forces are 42% of the harmonic ones. The strongest bonds set that figure, which says little of a loosely held atom. Over all the modes, most of which carry little heat, the phonons' widths are on average 55.1% of their frequencies, and would be 20.7% without four-phonon scattering. Four-phonon collisions make 49% of the scattering of those that carry the heat.", "Half of the heat is carried by phonons below 126 cm⁻¹, and nine tenths below 316, in a spectrum that reaches 349 and whose widest gap runs from 161 to 209. Half is carried by free paths of over 0.21 nm, in modes that hold 10% of the heat capacity. Half is carried by phonons that are faster than 1.5 km/s, and half by those that live longer than 0.13 ps. These medians follow whichever modes still carry the heat, so more scattering can raise them.", "By frequency, in steps of 50 cm⁻¹ from zero, the shares of the heat are 17, 17, 26, 3, 9, 10 and 18%. By branch, counted from the lowest at each wavevector, the first 6 carry 6, 7, 1, 1, 1 and 0%, and the other 30 together 84%.", "These are the 8 modes with the largest shares of the heat on this mesh of 637 wavevectors, each with its number of equivalent wavevectors, its frequency, speed and lifetime, and their joint share: branch 2 at q = (0, 0, 1/7), ×2, 12 cm⁻¹, 1.6 km/s, 5.3 ps, 1.7%; branch 2 at q = (1/7, 0, 1/7), ×4, 17 cm⁻¹, 1.9 km/s, 2.3 ps, 1.6%; branch 2 at q = (0, 1/13, 0), ×2, 11 cm⁻¹, 1.6 km/s, 3.3 ps, 1.0%; branch 2 at q = (1/7, 0, 0), ×2, 8 cm⁻¹, 1.2 km/s, 6.3 ps, 0.9%; branch 1 at q = (1/7, 0, 1/7), ×4, 14 cm⁻¹, 1.4 km/s, 2.0 ps, 0.8%; branch 1 at q = (0, 1/13, 0), ×2, 9 cm⁻¹, 1.4 km/s, 3.0 ps, 0.7%; branch 1 at q = (1/7, 1/13, 0), ×4, 13 cm⁻¹, 1.4 km/s, 1.6 ps, 0.6%; branch 3 at q = (0, 1/13, 0), ×2, 26 cm⁻¹, 3.1 km/s, 0.52 ps, 0.6%. The modes nearest Γ also stand for the longer waves that the mesh misses, so their shares, and those of the lowest frequencies, depend on the mesh. The four-phonon rates are sampled at random, so the lifetime and share of a mode that is scattered mostly that way can be far off.", "It would be 42% higher without four-phonon scattering, the same with one isotope of each element, and the same by relaxation times, which treat every collision as resisting the flow. Tunnelling between modes gives 70% of it, or 0.23 W/(m K), which is left out of the shares of the heat above. In grains of 100 nm, whose walls scatter every phonon, it is 0.33 W/(m K), or 100% as much. That includes 0.23 W/(m K) of tunnelling, which was calculated again with the walls' scattering added to the modes' widths. Of the heat in those grains, tunnelling aside, half is carried below 126 cm⁻¹ and nine tenths below 316, and the lowest three branches carry 14%. With tunnelling, the conductivity within such a grain is 0.27 W/(m K) along a, 0.40 along b and 0.33 along c. Tunnelling isn't calculated again for the mean values without four-phonon scattering and with one isotope of each element, but is held at 0.23 W/(m K).", "By the fitted force constants, the lowest optical mode at Γ is 31 cm⁻¹, moving the atoms mostly along c, with 95% of its kinetic energy on Ag; and the lowest mode of the waves that double the cell, at q = (1/2, 0, 0), is 22 cm⁻¹, moving the atoms mostly along c, with 74% of its kinetic energy on Ag and 17% on Cu. Under 40 cm⁻¹ the fit can be off by tens of cm⁻¹, and can hide a weak instability. A mode can be low because its atoms are heavy, so these shares needn't show which atom is held most loosely.", "At 600 K its phonons are strongly damped. Heat then also shifts their frequencies, which is left out, and can change the value by a third or more.", "A separate calculation of its harmonic spectrum, by frozen waves, found no imaginary mode at its own wavevectors.", "The remaining notes are on the crystal's structure and ground state.", "The crystal's relaxation began in space group Pmc2_1 with 12 atoms in the primitive cell, and ended within 0.03 Å of the higher symmetry of space group Pnma."]}, "run_times": {"this_property": ["Drawing of randomly displaced supercells: 1 s on 4 vCPUs (Intel Xeon).", "r²SCAN single point, 94 runs: from 10 s (48 atoms, 2×2×2 k-mesh) to 56 s (60 atoms, 18 k-points) on 16 vCPUs, summing to 28 min.", "r²SCAN single point, 28 runs (36 atoms): from 21 s (8 k-points) to 38 s (12 k-points) on 4 vCPUs (AMD EPYC), summing to 14 min.", "r²SCAN DFPT permittivity and Born charges with their ground state (12 atoms, 200 k-points, further k-points of its own for the field's response): 61 s on 16 vCPUs (AMD EPYC).", "phono3py and FourPhonon, phonon Boltzmann transport with three-phonon scattering and randomly sampled four-phonon processes, after a fit of force constants to given forces (12 atoms, 637 three-phonon q-points): 2.7 min on 16 vCPUs (AMD EPYC).", "Together these used 9.3 vCPU-hours."]}}